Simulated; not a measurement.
{"formula": "CaMg3GeN4", "space_group": "Cm", "property": "point defect", "of": {"defect": "Ca vacancy"}, "method": {"name": "DD-RSH-CAM supercell at one k-point, with the atoms held where r²SCAN left them after a search in PBEsol, and corrected for its size", "program": "VASP 6.6.1, with our DFT code for the band gap and the permittivities, and pydefect 0.10.1 for the correction"}, "notes": ["Charges from +2 to −2 were calculated, in a supercell of 72 atoms whose images lie 10.6 Å apart. There, at one mean-value k-point, away from Γ, VASP relaxed 27 defect structures with PBEsol, and then, with r²SCAN, the best at each charge that the defect held. A relaxation stops, often at its first step in the second functional, once it is predicted to gain under 4 meV more in the first or 8 meV in the second, and that gain is counted. One that runs out of steps may have up to 50 meV left. The size correction (after Kumagai and Oba) uses a static permittivity of 10.5 to 15.8 by axis.", "At a charge of 0 or above, the vacancy's holes can bond the anions around it in many ways. So further starting structures brought those anions together, or moved one towards the empty site. The most promising new structures, if any, were also relaxed in r²SCAN, and count where it finds them clearly lower. A still lower one isn't ruled out.", "Only the nearest neighbours are listed, so longer bonds may be left out.", "The remaining notes are on the crystal's structure and ground state.", "The gap in r²SCAN is typically 20 to 30% too narrow, by our tests."], "caution": "Some of these results are doubtful; see the notes after them.", "structure": {"cell": {"a": 11.378, "b": 3.296, "c": 8.249, "beta": 131.99}, "sites": [["Ca", "2a", 0, 0, 0], ["Mg", "2a", 0.1413, 0, 0.7886], ["Mg", "2a", 0.3381, 0, 0.5367], ["Mg", "2a", 0.7895, 0, 0.152], ["Ge", "2a", 0.5856, 0, 0.3785], ["N", "2a", 0.1395, 0, 0.5378], ["N", "2a", 0.3815, 0, 0.1127], ["N", "2a", 0.5566, 0, 0.8377], ["N", "2a", 0.7257, 0, 0.333]], "relaxed_in": "r²SCAN", "starting_structure": "a calculated one, made by putting other elements into a structure from the Materials Project or the Crystallography Open Database and relaxing it with the learned potential PET-OMat"}, "values": {"host_band_gap_eV": 2.9, "stable_charges": null, "transition_levels": [{"charges": "+2/-1", "above_valence_band_eV": null, "below_conduction_band_eV": null}, {"charges": "-1/-2", "above_valence_band_eV": 1.53, "below_conduction_band_eV": 1.37}]}, "ground_state": {"method": "r²SCAN", "program": "our DFT code", "energy_above_hull_meV_per_atom": 47, "magnetic_order": "none"}, "notes_on_the_results": {"notes": ["VASP then ran DD-RSH-CAM on five of the defect's structures and on the perfect cell, with the atoms held. Those are the states that were stable in r²SCAN or might become so, and the hybrid hasn't tested any other charge. The valence-band top is the perfect cell's highest level, moved by r²SCAN's step from its k-point to the true top, and the gap of 2.9 eV is DD-RSH-CAM's by our DFT code. DD-RSH-CAM's share of exact exchange falls from 100% at short range to 20% at long range, which is the inverse of the crystal's electronic permittivity, and is half way between at 0.4 Å.", "As the Fermi level rises through the gap, the defect's charge seems to go from +2 to −1, then −2. (+2/−1) isn't settled: at a charge of 0, a further hole may well be held like the one before it, but this method can't show by how much. Whatever that state's energy, the charges +1 and −1 cross 0.80 eV above the valence-band top and 2.10 eV below the conduction-band bottom, so the acceptor level is at least that deep. The charge of +2 may not be stable at all, since the state at a charge of 0 may lie lower. (−1/−2) lies 1.53 eV above the valence-band top and 1.37 eV below the conduction-band bottom.", "Counting from the valence-band top, the study from r²SCAN's energies, in HSE06's gap of 2.3 eV, has (+2/−1) unsettled at 0.29 eV; (−1/−2) at 1.26 eV. That puts (−1/−2) 1.06 eV below HSE06's conduction-band bottom. That study's energy at a charge of −1 isn't plain r²SCAN's, whose self-interaction tends to spread a carrier. The trapped hole's energy is taken from its orbital, as calculated in the same structure without that carrier. Not all of that study's levels are settled.", "At a charge of −2, its 6 nearest N (at first 2.47 to 2.72 Å away) move about 0.1 Å outwards. At a charge of −1, with one unpaired electron and 70% of the atoms' spin on two N, its 6 nearest N (at first 2.47 to 2.72 Å away) move about 0.1 Å outwards. At a charge of +2, one N atom nearby moves 2.5 Å, into the empty site, and then has 2 N at 1.34 Å.", "At a charge of +2, DD-RSH-CAM leaves a force of 1.5 eV/Å, net of any in the perfect cell, on an atom, so that state might gain up to some tenths of an eV by relaxing. With self-interaction taken out, the study in r²SCAN traps a hole 1.26 eV from the valence-band top, at a charge of −1. Methods can differ by half an eV or more on such a carrier, even on one structure.", "These further numbers aren't settled. By DD-RSH-CAM's own states, at +2, +1, 0, −1 and −2, (0/−1) lies 0.76 eV inside the valence band, and (+2/−1) lies 0.84 eV above the valence-band top.", "The remaining notes are on the crystal's structure and ground state.", "The crystal lies 47 meV per atom above another structure of this formula, one built by analogy with a form of CaMg₃SiN₄, in space group I4_1/a."], "on_the_method": {"known_error": "This sort of defect wasn't checked systematically, but donors' levels deeper than 0.1 eV were 0.4 eV from measured ones on average, and anion vacancies' 0.2 eV."}}, "run_times": {"this_property": ["Our DFT code, r²SCAN DFPT permittivity and Born charges with their ground state (9 atoms, 144 k-points, further k-points of its own for the field's response): 71 s on 16 vCPUs (Intel Xeon).", "Our DFT code, RPA@r²SCAN dielectric matrix at one q-point with its ground state (9 atoms, 3 k-points, 1,032 empty bands, 150 eV screening cutoff): 12 s on 16 vCPUs (Intel Xeon).", "Our DFT code, DD-RSH-CAM single point (9 atoms, 81 k-points): 19 s on 16 vCPUs (AMD EPYC).", "Our DFT code, DD-RSH-CAM's screened stand-in single point with band energies (9 atoms, 81 k-points, bands at 2 k-points): 63 s on 16 vCPUs (Intel Xeon).", "Our DFT code, r²SCAN single point (9 atoms, 81 k-points): 13 s on 4 vCPUs (Intel Xeon).", "Our DFT code, HSE06 single point with band energies (9 atoms, 81 k-points, bands at 2 k-points): 62 s on 16 vCPUs (Intel Xeon).", "Our DFT code, r²SCAN single point with band energies (9 atoms, 192 k-points, bands at 4 k-points): 18 s on 4 vCPUs (Intel Xeon).", "Our DFT code, r²SCAN DFPT Γ-point phonons, permittivity and Born charges with their ground state (9 atoms, 144 k-points, further k-points of its own for the field's response): 4.3 min on 4 vCPUs (Intel Xeon Platinum 8259CL).", "pydefect, finite-size charge corrections, 30 runs: 2 to 3 s each on 4 vCPUs, summing to 67 s.", "Its runs, timed or not, include those on the perfect crystal, and the semilocal search for the defect's structures."]}}